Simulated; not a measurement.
{"formula": "BaIn3Sn2", "space_group": "C2/m", "property": "plasma frequency and Fermi velocity", "method": {"name": "r²SCAN", "program": "The DFT code and BoltzTraP2 26.3.1", "known_error": "In our tests on 28 metals, its plasma frequencies missed the measured ones by 13% in the median and were mostly too high, most of all in the magnets Fe and FeSn, at 1.7 and 2.6 times the measured."}, "notes": ["BoltzTraP2 interpolated the bands from 1214 irreducible k-points. The sums over the Fermi surface are at 300 K, without spin–orbit coupling. The plasma frequency is Drude's, unscreened. All electrons are taken to have one mean free path λ, which isn't calculated. Correlations that make electrons heavier are left out.", "The remaining notes are on the crystal's structure and ground state.", "r²SCAN puts grey tin, the reference for Sn, about 0.1 eV per atom too far below white tin, the metal (against the real difference in Mehl et al., arXiv:2010.07168). So a metal's formation energy can be about 0.1 eV too high for each Sn atom, as our fit to measured intermetallics also finds, with a wide scatter. That changes its energy above the hull only where elemental Sn is a competing phase."], "values": {"plasma_frequency_eV": 3.32, "rms_fermi_velocity_1e5_m_per_s": 6.24, "resistivity_times_mean_free_path_1e-16_ohm_m2": 29.7, "lowest_plasma_frequency_eV": 2.32, "highest_plasma_frequency_eV": 4.36, "resistivity_times_mean_free_path_along_best_axis_1e-16_ohm_m2": 18.8, "resistivity_times_mean_free_path_along_worst_axis_1e-16_ohm_m2": 51.4}, "structure": {"cell": {"a": 17.219, "b": 5.348, "c": 9.508, "beta": 121.42}, "sites": [["Ba", "4i", 0.1537, 0, 0.2214], ["In", "4i", 0.0417, 0, 0.7279], ["In", "4i", 0.2734, 0, 0.9768], ["In", "4i", 0.415, 0, 0.5054], ["Sn", "4i", 0.1698, 0, 0.6095], ["Sn", "4i", 0.472, 0, 0.1213]], "relaxed_in": "r²SCAN", "starting_structure": "a calculated one from the Alexandria database"}, "ground_state": {"method": "r²SCAN", "program": "dft", "energy_above_hull_meV_per_atom": 32, "magnetic_order": "none"}, "notes_on_the_results": {"notes": ["The plasma frequency is 4.36 eV along b, 2.95 at 2° from c and 2.32 at 2° from the normal to the bc plane, with a root mean square of 3.32. On their own k-mesh, these sums have 0.34 states per eV and atom at the Fermi level.", "The resistivity times λ is 18.8 × 10⁻¹⁶ Ω m² along b, 35.4 at 2° from c and 51.4 at 2° from the normal to the bc plane, with a harmonic mean of 29.7."]}, "run_times": {"this_property": ["r²SCAN single point with band energies, 7 runs (12 atoms, 135 k-points): from 13 s (bands at 64 k-points) to 86 s (bands at 1,214 k-points) on 16 vCPUs (AMD EPYC), summing to 4.5 min.", "BoltzTraP2, band interpolation and Boltzmann transport, 4 runs (12 atoms, 6 bands): from 3 s (64 irreducible k-points) to 7 s (1,214 irreducible k-points) on 4 vCPUs (Intel Xeon), summing to 17 s.", "Together these used 73 vCPU-minutes."]}}